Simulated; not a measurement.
{"formula": "AlN", "space_group": "P6_3mc", "property": "relaxed structure and ground state", "method": {"name": "MS2", "program": "VASP 6.6.1", "in_general": "The crystal is relaxed with density functional theory in VASP, a plane-wave PAW code, using MS2, a meta-GGA functional, with spin. DFT starts from a learned potential's guess (PET-MAD or PET-OMat) where that lies near the starting structure, and from the starting structure too where the guess goes far. A few collinear magnetic orders are tried wherever a moment survives, and the relaxation keeps the starting symmetry unless such an order lowers it. All this is at 0 K, for perfectly ordered crystals, without zero-point energy, spin–orbit coupling, a Hubbard U or long-range dispersion forces. VASP gives the energies, forces and stresses, and our own optimiser moves the atoms and the cell, with the stress corrected for the finite cutoff. In our tests, runs on one structure settled in states up to 0.17 eV per atom apart, and volumes were up to 8% too small."}, "structure": {"cell": {"a": 3.103, "c": 4.974}, "sites": [["Al", "2b", "1/3", "2/3", 0], ["N", "2b", "1/3", "2/3", 0.3815]], "relaxed_in": "MS2", "starting_structure": "a measured one from the Crystallography Open Database", "before_relaxation": {"space_group": "P6_3mc", "cell": {"a": 3.111, "c": 4.978}, "sites": [["Al", "2b", "1/3", "2/3", 0], ["N", "2b", "1/3", "2/3", 0.385]]}}, "values": {"volume_Å3_per_atom": 10.37, "density_g_per_cm3": 3.28, "formation_energy_eV_per_atom": -1.523, "band_gap_eV": 4.65, "least_direct_gap_eV": 4.65, "magnetic_order": "none"}, "measured": ["Measured at an unlisted temperature: a = 3.111 Å and c = 4.978 Å (Wyckoff, Crystal Structures, volume 1, 1963; COD 9008860). The relaxed volume is 0.6% smaller. In the measured cell, the relaxed fractional coordinates put every atom within 0.01 Å of its measured place."], "notes_on_the_results": {"notes": ["Relaxed AlN: space group P6_3mc, 4 atoms in the primitive cell, 10.37 Å³ per atom, 3.28 g/cm³", "Neighbours: Al has 4 N (3 at 1.89 and 1 at 1.90 Å) [AlN₄ tetrahedron]. N has 4 Al (3 at 1.89 and 1 at 1.90 Å). The shortest Al–Al distance is 3.07 Å.", "Formation energy: −1.523 eV per atom, from fcc Al (space group Fm-3m) and N₂ molecules.", "Magnetism: no moments survive from a start with parallel spins.", "Band gap (MS2): 4.65 eV, direct, at Γ."]}, "run_times": {"this_calculation": ["VASP, MS2 single point, 2 runs (4 atoms): 23 s (600 k-points) and 27 s (144 k-points, spin-polarised, light settings) on 4 vCPUs (AMD EPYC).", "The learned potential PET-OMat, finite-difference Hessian to precondition DFT's relaxation (4 atoms): 14 s on 4 vCPUs (AMD EPYC).", "VASP, MS2 relaxation (4 atoms, 144 k-points, 3 steps): 35 s on 4 vCPUs (AMD EPYC).", "VASP, MS2 single point with band energies (4 atoms, 320 k-points, bands at 132 k-points): 66 s on 4 vCPUs (AMD EPYC).", "Together these used 11 vCPU-minutes."]}}